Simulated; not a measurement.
{"formula": "Ba5Al5Pb", "space_group": "P-6m2", "property": "Bader charges", "method": {"name": "r²SCAN, with Bader's analysis of the density", "program": "our DFT code", "known_error": "In our tests on over 100 crystals, our DFT code's and VASP's mean charges of an element differed by 0.01 e in the median, and by about 0.3 e at most, in perchlorates, where our DFT code's match a calculation with all the electrons."}, "notes": ["Sites are numbered by element in the order of the structure's list, and are given only where an element's atoms differ by 0.05 e or more.", "A Bader charge is not an oxidation state: in a salt it's usually smaller, and in an alloy it also counts how the atoms share the space.", "Our own script averages the atoms' charges, and gives any maximum of the density on a bond between two like atoms of a non-metal or metalloid to those atoms.", "Electrons between the atoms, as in an electride, count as an atom's unless the density has a maximum there.", "The values leave out spin–orbit coupling."], "values": {"mean_charges_e": {"Ba": 1.07, "Al": -0.66, "Pb": -2.07}, "charges_of_unlike_sites_e": {"Ba1": 1.09, "Ba2": 1.03, "Ba3": 1.1, "Al1": -0.87, "Al2": -0.52}, "mean_basin_volumes_Å3": {"Ba": 31.2, "Al": 28.6, "Pb": 61.6}}, "structure": {"cell": {"a": 6.076, "c": 11.281}, "sites": [["Ba", "1a", 0, 0, 0], ["Ba", "2h", "1/3", "2/3", 0.3286], ["Ba", "2i", "2/3", "1/3", 0.2025], ["Al", "2g", 0, 0, 0.3258], ["Al", "3k", 0.8221, 0.1779, 0.5], ["Pb", "1c", "1/3", "2/3", 0]], "relaxed_in": "r²SCAN", "starting_structure": "a calculated one from the Materials Project"}, "ground_state": {"method": "r²SCAN", "program": "our DFT code", "energy_above_hull_meV_per_atom": 0, "magnetic_order": "none"}, "run_times": {"this_property": ["Our DFT code, r²SCAN single point with Bader charges (11 atoms, 320 k-points): 41 s on 4 vCPUs (Intel Xeon)."]}}